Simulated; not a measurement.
{"series": "Core levels after adsorption of ethyl compounds, EtX, on amorphous SiO₂ with 4.1 OH per nm²", "what_changes": "the head group X", "about": "These values are gathered from the members' own records, and the series may have further members that aren't given here. A pair of members is compared in the methods that have both. The methods disagree on it if two put it in opposite orders, each by more than any stated margin, and it's otherwise too close to tell if one is within that margin. Signs are counted likewise. A percentage is null where the mean size is within the margin. Agreement between methods doesn't show that they're right.", "quantities": [{"quantity": "O 1s binding energy from the clean face's vacuum level, in eV", "methods_and_checks": ["Plane-wave PAW DFT in VASP 6.6.1, as the difference of total energies with and without a core hole, corrected on a surface for the hole's periodic images. Each functional takes the same structure, which r²SCAN+rVV10 in our DFT code relaxed, mostly from a learned potential's proposal. Each element's binding energies are tied to one measured line, so the functionals' agreement on their size shows little, and it's their changes between members that test them. The runs have a frozen core, and on our test molecules r²SCAN's 2p shifts of Al, Si, P and S were on average 6 to 7% larger than all-electron PySCF's, by up to 0.6 eV, and some metals' were off by as large a share or more. A small shift whose initial- and final-state parts nearly cancel can be off by a larger one. A member with unlike atoms of an element gives the sort that its note names. Unless the quantity names an element, that atom can be of another element from one member to the next, as the one that binds comes first. Outside metals each face has its own zero, its vacuum level, so a change of binding energy between faces includes that of their potentials, and spectra wouldn't show it as it stands. Members can differ in their site and coverage, and their own records have the known errors."], "members": [{"member": "EtOH", "note": "1s of O in EtOH (which has no bond to the surface), bonded to H and C; its sort is unchecked against measurements", "r²SCAN": 538.57, "HSE06": 538.55, "PBEsol": 538.58}, {"member": "EtCOOH", "note": "1s of O in EtCOOH (which has no bond to the surface), bonded to H and C; its sort is unchecked against measurements", "r²SCAN": 539.2, "HSE06": 539.2, "PBEsol": 539.13}], "agreement": {"margin": 0.1, "all methods": {"on_each_member's_sign": {"agree": 2, "disagree": 0}, "on_each_pair's_order": {"agree": 1, "disagree": 0}}, "HSE06 against r²SCAN": {"on_each_member's_sign": {"agree": 2, "disagree": 0}, "on_each_pair's_order": {"agree": 1, "disagree": 0}, "mean_difference": -0.01, "mean_absolute_difference_as_percent_of_the_mean_size": 0.0, "mean_absolute_difference_in_changes_between_members_as_percent_of_their_mean_size": 3.2}, "PBEsol against r²SCAN": {"on_each_member's_sign": {"agree": 2, "disagree": 0}, "on_each_pair's_order": {"agree": 1, "disagree": 0}, "mean_difference": -0.03, "mean_absolute_difference_as_percent_of_the_mean_size": 0.0, "mean_absolute_difference_in_changes_between_members_as_percent_of_their_mean_size": 12.7}}}, {"quantity": "shift of the named atom's line from the free molecule's, in eV", "methods_and_checks": ["Plane-wave PAW DFT in VASP 6.6.1, as the difference of total energies with and without a core hole, corrected on a surface for the hole's periodic images. Each functional takes the same structure, which r²SCAN+rVV10 in our DFT code relaxed, mostly from a learned potential's proposal. Each element's binding energies are tied to one measured line, so the functionals' agreement on their size shows little, and it's their changes between members that test them. The runs have a frozen core, and on our test molecules r²SCAN's 2p shifts of Al, Si, P and S were on average 6 to 7% larger than all-electron PySCF's, by up to 0.6 eV, and some metals' were off by as large a share or more. A small shift whose initial- and final-state parts nearly cancel can be off by a larger one. A member with unlike atoms of an element gives the sort that its note names. Unless the quantity names an element, that atom can be of another element from one member to the next, as the one that binds comes first. Outside metals each face has its own zero, its vacuum level, so a change of binding energy between faces includes that of their potentials, and spectra wouldn't show it as it stands. Members can differ in their site and coverage, and their own records have the known errors."], "members": [{"member": "EtOH", "note": "1s of O in EtOH (which has no bond to the surface), bonded to H and C; counted from free EtOH's O bonded to H and C; its sort is unchecked against measurements", "r²SCAN": -0.2, "HSE06": -0.21, "PBEsol": -0.25}, {"member": "EtSH", "note": "2p3/2 of S in EtSH (which has no bond to the surface), bonded to H and C; counted from free EtSH's S bonded to H and C; its sort is unchecked against measurements", "r²SCAN": -0.08, "HSE06": -0.08, "PBEsol": -0.13}, {"member": "EtCOOH", "note": "1s of O in EtCOOH (which has no bond to the surface), bonded to H and C; counted from free EtCOOH's O bonded to H and C; its sort is unchecked against measurements", "r²SCAN": -0.81, "HSE06": -0.82, "PBEsol": -0.88}, {"member": "EtI", "note": "3d5/2 of I in EtI (which has no bond to the surface), bonded to C; counted from free EtI's I bonded to C; its sort is unchecked against measurements", "r²SCAN": -0.2, "HSE06": -0.22, "PBEsol": -0.24}], "agreement": {"margin": 0.1, "all methods": {"on_each_member's_sign": {"agree": 3, "disagree": 0, "too_close_to_tell": 1}, "on_each_pair's_order": {"agree": 5, "disagree": 0, "too_close_to_tell": 1}}, "HSE06 against r²SCAN": {"on_each_member's_sign": {"agree": 3, "disagree": 0, "too_close_to_tell": 1}, "on_each_pair's_order": {"agree": 5, "disagree": 0, "too_close_to_tell": 1}, "mean_difference": -0.01, "mean_absolute_difference_as_percent_of_the_mean_size": 3.1, "mean_absolute_difference_in_changes_between_members_as_percent_of_their_mean_size": 2.7}, "PBEsol against r²SCAN": {"on_each_member's_sign": {"agree": 3, "disagree": 0, "too_close_to_tell": 1}, "on_each_pair's_order": {"agree": 5, "disagree": 0, "too_close_to_tell": 1}, "mean_difference": -0.0525, "mean_absolute_difference_as_percent_of_the_mean_size": 16.3, "mean_absolute_difference_in_changes_between_members_as_percent_of_their_mean_size": 4.1}}}, {"quantity": "C 1s binding energy from the clean face's vacuum level, in eV", "methods_and_checks": ["Plane-wave PAW DFT in VASP 6.6.1, as the difference of total energies with and without a core hole, corrected on a surface for the hole's periodic images. Each functional takes the same structure, which r²SCAN+rVV10 in our DFT code relaxed, mostly from a learned potential's proposal. Each element's binding energies are tied to one measured line, so the functionals' agreement on their size shows little, and it's their changes between members that test them. The runs have a frozen core, and on our test molecules r²SCAN's 2p shifts of Al, Si, P and S were on average 6 to 7% larger than all-electron PySCF's, by up to 0.6 eV, and some metals' were off by as large a share or more. A small shift whose initial- and final-state parts nearly cancel can be off by a larger one. A member with unlike atoms of an element gives the sort that its note names. Unless the quantity names an element, that atom can be of another element from one member to the next, as the one that binds comes first. Outside metals each face has its own zero, its vacuum level, so a change of binding energy between faces includes that of their potentials, and spectra wouldn't show it as it stands. Members can differ in their site and coverage, and their own records have the known errors."], "members": [{"member": "EtOH", "note": "1s of C in EtOH (which has no bond to the surface), bonded to 2 H, O and C; its sort is unchecked against measurements", "r²SCAN": 292.15, "HSE06": 292.18, "PBEsol": 292.09}, {"member": "EtSH", "note": "1s of C in EtSH (which has no bond to the surface), bonded to 2 H, C and S; its sort is unchecked against measurements", "r²SCAN": 291.07, "HSE06": 291.08, "PBEsol": 291.05}, {"member": "EtCOOH", "note": "1s of C in EtCOOH (which has no bond to the surface), bonded to 2 O and C; its sort is unchecked against measurements", "r²SCAN": 294.57, "HSE06": 294.81, "PBEsol": 294.39}, {"member": "EtI", "note": "1s of C in EtI (which has no bond to the surface), bonded to 2 H, C and I; its sort is unchecked against measurements", "r²SCAN": 291.03, "HSE06": 291.07, "PBEsol": 291.0}], "agreement": {"margin": 0.1, "all methods": {"on_each_member's_sign": {"agree": 4, "disagree": 0}, "on_each_pair's_order": {"agree": 5, "disagree": 0, "too_close_to_tell": 1}}, "HSE06 against r²SCAN": {"on_each_member's_sign": {"agree": 4, "disagree": 0}, "on_each_pair's_order": {"agree": 5, "disagree": 0, "too_close_to_tell": 1}, "mean_difference": 0.08, "mean_absolute_difference_as_percent_of_the_mean_size": 0.0, "mean_absolute_difference_in_changes_between_members_as_percent_of_their_mean_size": 6.0}, "PBEsol against r²SCAN": {"on_each_member's_sign": {"agree": 4, "disagree": 0}, "on_each_pair's_order": {"agree": 5, "disagree": 0, "too_close_to_tell": 1}, "mean_difference": -0.0725, "mean_absolute_difference_as_percent_of_the_mean_size": 0.0, "mean_absolute_difference_in_changes_between_members_as_percent_of_their_mean_size": 4.4}}}]}